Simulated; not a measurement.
{"formula": "C12H12CuN8", "space_group": "P-1", "property": "refractive index and optical absorption", "method": {"name": "r²SCAN+rVV10 by independent particles, moved to HSE06's gap, without excitons, local fields, phonons or spin–orbit coupling", "program": "dft", "known_error": "We have no test on magnets, and in our tests on 54 other crystals with direct gaps over 1.2 eV, it missed the refractive index measured below the gap by 3% on average."}, "notes": ["The onsets share the error of HSE06's gap. In our tests on 44 magnetic insulators of 3d metals, HSE06 missed the measured gap, mostly an edge of absorption, by 0.7 eV on average, and was usually too wide.", "Coordinates of k are in the reciprocal axes of the conventional cell.", "The remaining notes are on the crystal's structure and ground state.", "r²SCAN makes azides too stable beside N₂. So an azide can seem stable though the real one would release energy by giving off N₂.", "Without a U, the gap in r²SCAN+rVV10 of a compound with moments on an open d shell can be several times too narrow.", "r²SCAN+rVV10 can choose the wrong magnetic order, or give one to a crystal that really has none."], "caution": "Some of these results are doubtful; see the notes after them.", "structure": {"cell": {"a": 7.659, "b": 9.039, "c": 10.804, "alpha": 112.94, "beta": 104.31, "gamma": 99.63}, "sites": [["Cu", "2i", 0.212, -0.007, 0.0931], ["C", "2i", 0.0553, 0.3074, 0.9318], ["C", "2i", 0.0577, 0.7922, 0.3558], ["C", "2i", 0.0732, 0.3653, 0.7355], ["C", "2i", 0.1319, 0.4135, 0.8819], ["C", "2i", 0.1297, 0.8909, 0.2982], ["C", "2i", 0.1432, 0.4803, 0.6782], ["C", "2i", 0.2779, 0.0526, 0.3846], ["C", "2i", 0.3482, 0.1327, 0.5336], ["C", "2i", 0.4304, 0.6215, 0.2356], ["C", "2i", 0.4328, 0.6558, 0.4775], ["C", "2i", 0.4887, 0.2594, 0.3751], ["C", "2i", 0.4936, 0.2835, 0.6053], ["N", "2i", 0.0516, 0.8544, 0.8885], ["N", "2i", 0.0748, 0.8401, 0.1558], ["N", "2i", 0.101, 0.8647, 0.7947], ["N", "2i", 0.1411, 0.8702, 0.6998], ["N", "2i", 0.3452, 0.1184, 0.3073], ["N", "2i", 0.349, 0.1745, 0.0641], ["N", "2i", 0.4418, 0.8444, 0.0643], ["N", "2i", 0.4538, 0.1597, -0.002], ["H", "2i", 0.0293, 0.523, 0.6334], ["H", "2i", 0.0945, 0.3396, 0.0445], ["H", "2i", 0.1054, 0.8341, 0.4704], ["H", "2i", 0.1935, 0.4154, 0.5915], ["H", "2i", 0.2335, 0.5351, 0.9565], ["H", "2i", 0.255, 0.5914, 0.7627], ["H", "2i", 0.29, 0.0794, 0.5942], ["H", "2i", 0.2916, 0.6356, 0.1949], ["H", "2i", 0.3174, 0.5405, 0.4267], ["H", "2i", 0.4116, 0.487, 0.2004], ["H", "2i", 0.4626, 0.6958, 0.6933], ["H", "2i", 0.4795, 0.3313, 0.8127]], "relaxed_in": "r²SCAN+rVV10", "starting_structure": "a measured one from the Crystallography Open Database"}, "values": {"refractive_index_at_long_wavelengths": 1.88, "electronic_permittivity": 3.53, "refractive_index_at_589_nm": 1.96, "refractive_index_at_589_nm_by_polarisation": {"at 36° from b": 1.63, "at 65° from b": 1.98, "at 24° from c": 2.22}, "birefringence_at_long_wavelengths": 0.523, "birefringence_at_589_nm": 0.592, "abbe_number": null, "onset_of_direct_absorption_at_1_per_μm_eV": 2.7, "onset_above_band_gap_eV": 0.0, "onset_of_direct_absorption_at_10_per_μm_eV": 3.63, "direct_absorption_at_589_nm_per_μm": 0, "efficiency_of_an_ideal_solar_cell_0.5_μm_thick_by_direct_absorption_percent": 7.5}, "ground_state": {"method": "r²SCAN+rVV10", "program": "dft", "energy_above_hull_meV_per_atom": 274, "magnetic_order": "ferromagnetic", "kind_of_order_is_decided_in_this_method": false}, "notes_on_the_results": {"notes": ["Every transition is moved up by 1.41 eV, which makes the least direct gap 2.70 eV, as in HSE06. That is also its band gap.", "The transition across r²SCAN+rVV10's least direct gap, at the zone-boundary point k = (0, 0.5, 0), is weak: its Kane energy 2|p|²/m is 0.06 eV, as a mean over polarisations. That is summed over the 2 transitions within about 0.03 eV of the lowest. The first transition at that point whose mean Kane energy is 1 eV or more lies 2.13 eV higher.", "Some polarisation reaches 1 per μm at 2.70 eV, and at 3.67 eV all of them do, a spread of 0.97 eV. The first polarisation lies nearly perpendicular to the bc plane and the last at 52° from b, 63° apart. In between, the strongest absorption falls back to 0.70 per μm, at 2.94 eV.", "Up to 10 eV, the mean ε₂, smoothed by 0.1 eV, has 5 peaks, of which the lowest in energy and the most prominent are 0.39 at 2.8 eV, 1.6 at 4.0 eV, 3.3 at 5.1 eV and 5.1 at 7.2 eV.", "The mean index rises by 0.0945 from 656 to 486 nm, for an Abbe number of 10.2, which doesn't count, since the crystal absorbs at or near those wavelengths.", "Sunlight (AM1.5G) offers 4.0 mA/cm² above the band gap of 2.70 eV, of which a film 500 nm thick on a mirror, with no reflection at its front, absorbs 3.4. With only the radiative loss of a perfect absorber with that gap, a film's efficiency would be 7.5%. That is as uncertain as the absorption near the edge.", "The shift exceeds the gap that it corrects, so the strength of the absorption near the edge is uncertain. Where that absorption is strong, the index is uncertain too, even at long wavelengths. In a magnet one shift for all transitions is crude, and those within an ion's own shell, which colour many such crystals, are missing. Local fields, which are strong in a molecule or a molecular ion, would lower the index most along its bonds, and can halve the birefringence.", "The remaining notes are on the crystal's structure and ground state.", "Its volume ends 7% smaller than in the measured structure from which it began. The calculation leaves out thermal and zero-point expansion.", "The magnetic order is undecided, since the lowest states are too close to rank with confidence."]}, "run_times": {"this_property": ["HSE06 single point with band energies (66 atoms, 12 k-points, bands at 6 k-points, spin-polarised): 88 s on 32 vCPUs (Intel Xeon).", "r²SCAN+rVV10 single point with independent-particle optics (66 atoms, 96 k-points, 277 bands, k·p interpolation between the k-points, spin-polarised): 7.1 min on 16 vCPUs (Intel Xeon).", "r²SCAN+rVV10 single point with independent-particle optics (66 atoms, 96 k-points, 1 k-point for the optics, 79 empty bands, spin-polarised): 5.0 min on 16 vCPUs (Intel Xeon).", "Together these used 4.0 vCPU-hours."]}}